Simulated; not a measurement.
{"formula": "Rb2AgYCl6", "space_group": "P2_1/c", "property": "spin–orbit splittings at the band edges", "method": {"name": "r²SCAN with spin–orbit coupling", "program": "dft", "known_error": "In our tests on 11 semiconductors with no atom heavier than tellurium, r²SCAN's split-off energies were typically 5% under the measured ones (in Carrier and Wei, arXiv:cond-mat/0403409), while its gaps are usually too narrow, and its spin splittings have had only one test against measurement (Sakano et al., arXiv:1205.3005)."}, "notes": ["The bands, and so the gap, were made self-consistent with spin–orbit coupling, with no atom moved.", "The crystal has an inversion, which with time reversal keeps every level twofold, so no band's spins are split.", "Coordinates of k are in the reciprocal axes of the conventional cell.", "The remaining notes are on the crystal's structure and ground state.", "r²SCAN+rVV10 puts Cu's and Ag's filled d levels too high, so such a compound's gap is typically 1 to 2 eV too narrow, and can close."], "caution": "The crystal's structure or ground state is in some doubt; see the notes after the results.", "values": {"r²SCAN_gap_without_the_coupling_eV": 4.2, "r²SCAN_gap_with_the_coupling_eV": 4.16, "valence_top_at": "zone-boundary point k = (0.5, 0, 0)", "conduction_bottom_at": "zone-boundary point k = (0.5, 0.5, −0.5)", "valence_spin_splitting_meV": 0, "valence_spin_splitting_coefficient_α_eV_Å": 0, "conduction_spin_splitting_meV": 0, "conduction_spin_splitting_coefficient_α_eV_Å": 0}, "structure": {"cell": {"a": 7.276, "b": 7.488, "c": 12.702, "beta": 124.36}, "sites": [["Rb", "4e", 0.2329, 0.0561, 0.7494], ["Ag", "2a", 0, 0, 0], ["Y", "2d", 0.5, 0, 0.5], ["Cl", "4e", 0.1719, 0.1989, 0.4649], ["Cl", "4e", 0.2708, 0.7093, 0.4679], ["Cl", "4e", 0.3211, 0.0067, 0.2537]], "relaxed_in": "r²SCAN+rVV10", "starting_structure": "a calculated one from the Alexandria database"}, "ground_state": {"method": "r²SCAN+rVV10", "program": "dft", "energy_above_hull_meV_per_atom": 10, "magnetic_order": "none"}, "notes_on_the_results": {"notes": ["Without the coupling, neither edge is a threefold level that lies clear of the other bands, so no split-off energy is given.", "The remaining notes are on the crystal's structure and ground state.", "Learned potentials relaxed some other structures of this formula and put them higher, and DFT didn't calculate them, so one may still be lower."]}, "run_times": {"this_property": ["r²SCAN single point (20 atoms, 24 k-points): 19 s on 4 vCPUs (Intel Xeon).", "r²SCAN single point (20 atoms, 72 k-points): 6 s on 16 vCPUs (AMD EPYC).", "r²SCAN single point with band energies, 2 runs (20 atoms, 24 k-points): 19 s (bands at 54 k-points) and 19 s (bands at 45 k-points) on 16 vCPUs.", "r²SCAN+SOC single point with band energies (20 atoms, 24 k-points, with a search for the band edges over many further k-points): 28 s on 16 vCPUs (AMD EPYC).", "Together these used 20 vCPU-minutes."]}}